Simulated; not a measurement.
{"formula": "ZnRh2Se4", "space_group": "Fd-3m", "property": "elastic stiffness", "method": {"name": "r²SCAN, from the stresses under strains of about 1% with the atoms relaxed, at 0 K", "program": "dft", "known_error": "In our tests of r²SCAN on semiconductors and insulators without moments, the bulk modulus was typically 6% from the measured one (167 crystals), and the shear modulus 4%, mostly too high (57)."}, "notes": ["The constants are the independent ones, in Voigt's notation.", "The first three moduli are a polycrystal's, as Hill's means of Reuss's and Voigt's bounds, and they give the sound speeds and the Debye temperature. The hydrostatic bulk modulus is a single crystal's, in the limit of zero pressure. The minimum conductivity is Cahill's estimate of what vibrations alone would carry in the same solid fully disordered, at high temperature, and isn't the crystal's.", "An elastically stable crystal can still have unstable vibrations."], "structure": {"origin_choice": 2, "cell": {"a": 10.454}, "sites": [["Zn", "8a", 0.125, 0.125, 0.125], ["Rh", "16d", 0.5, 0.5, 0.5], ["Se", "32e", 0.2623, 0.2623, 0.2623]], "relaxed_in": "r²SCAN", "starting_structure": "a calculated one, made by putting other elements into a structure from the Materials Project or the Crystallography Open Database and relaxing it with the learned potential PET-OMat"}, "values": {"bulk_modulus_GPa": 95.1, "shear_modulus_GPa": 39.3, "young_modulus_GPa": 104, "poisson_ratio": 0.32, "elastically_stable": true, "elastic_constants_GPa": {"C11": 139, "C12": 73.0, "C44": 44.0}, "density_g_per_cm3": 6.83, "hydrostatic_bulk_modulus_GPa": 95.1, "bulk_modulus_bounds_GPa": [95.1, 95.1], "shear_modulus_bounds_GPa": [38.9, 39.7], "universal_anisotropy_index": 0.1, "bulk_over_shear_modulus": 2.42, "young_moduli_along_x_y_z_GPa": [89.1, 89.1, 89.1], "linear_compressibilities_along_x_y_z_per_TPa": [3.51, 3.51, 3.51], "longitudinal_sound_speed_km_per_s": 4.65, "transverse_sound_speed_km_per_s": 2.4, "mean_sound_speed_km_per_s": 2.69, "debye_temperature_K": 293, "minimum_lattice_thermal_conductivity_W_per_m_K": 0.7}, "ground_state": {"method": "r²SCAN", "program": "dft", "energy_above_hull_meV_per_atom": 5, "magnetic_order": "none"}, "notes_on_the_results": {"notes": ["The remaining notes are on the crystal's structure and ground state.", "At its size, the gap in r²SCAN is typically 20 to 40% too narrow, by our tests, and can be under half the real one."]}, "run_times": {"this_property": ["r²SCAN relaxation in a fixed cell for the elastic constants, 3 runs (14 atoms, 6×6×6 k-mesh): from 11 s (1 step) to 26 s (3 steps) on 16 vCPUs (AMD EPYC), summing to 57 s."]}}